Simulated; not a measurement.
{"formula": "Na3Sc2RuO6", "space_group": "C2/m", "property": "magnetic ground state among collinear orders", "method": {"name": "r²SCAN", "program": "dft", "known_error": "On insulators without a U in our tests, it told rightly whether a magnet has a net moment or is an antiferromagnet in 124 of 135, missed measured ordered moments by 0.4 μB on average, and gave an order to 9 of 22 that really have none. Its competing phases and elements may have used any of our builds. Put on one zero, their energies agreed within 0.13 meV per atom in nine of ten, but about one magnetic run in fifty ended in another state."}, "notes": ["The moments are spins alone, and a site's is that within a sphere whose radius is about 0.4 of its atom's shortest bond. That holds only a third to three quarters of a 4d or 5d ion's spin."], "caution": "Some of these results are doubtful; see the notes after them.", "values": {"magnetic_order": "ferromagnetic", "kind_of_order_is_decided_in_this_method": false, "net_moment_μB_per_formula_unit": 1.0, "magnetisation_T": 0.086, "site_moments_μB": {"Ru": 0.66}, "list_of_orders": [{"order": "parallel spins", "energy_meV_per_magnetic_atom": 0}, {"order": "spins opposed in none of the Ru–Ru pairs at 5.38 Å, all at 5.69 Å and all at 6.49 Å", "energy_meV_per_magnetic_atom": 0.3}, {"order": "spins opposed in 2/3 of the Ru–Ru pairs at 5.38 Å, none at 5.69 Å and all at 6.49 Å", "energy_meV_per_magnetic_atom": 0.8}, {"order": "spins opposed in 2/3 of the Ru–Ru pairs at 5.38 Å, none at 5.69 Å and none at 6.49 Å", "energy_meV_per_magnetic_atom": 0.9}]}, "structure": {"cell": {"a": 5.381, "b": 9.318, "c": 5.692, "beta": 108.34}, "sites": [["Na", "2a", 0, 0, 0], ["Na", "4g", 0, 0.3357, 0], ["Sc", "4h", 0, 0.1668, 0.5], ["Ru", "2d", 0, 0.5, 0.5], ["O", "4i", 0.2366, 0, 0.7088], ["O", "8j", 0.2361, 0.3336, 0.7093]], "relaxed_in": "r²SCAN", "starting_structure": "a calculated one from the Alexandria database"}, "ground_state": {"method": "r²SCAN", "program": "dft", "energy_above_hull_meV_per_atom": 33}, "notes_on_the_results": {"notes": ["By their coarse meshes of k-points, the list's energies can be several meV off.", "The lowest orders that were compared lie within 1 meV per magnetic atom of each other, so in this method the crystal would order only below about 10 K, if at all, unless other pairs of spins couple more strongly.", "The magnetic order is undecided, since the lowest states are too close to rank with confidence. One of them has opposed spins and no net moment, and the values are for another.", "This is the lowest state found from seven collinear starts. The list's distances and energies, per Ru, are from rougher runs with fewer k-points, on the structure relaxed from parallel spins. With the full k-points, and relaxed only where that promised a gain, the best other state lies 0.3 meV per Ru higher. The gap depends on the order: in r²SCAN and on the same k-points, another state, with opposed spins and no net moment, has a gap that is 0.10 eV wider. The list leaves out further states, from +0.9 up.", "Without a U, the gap in r²SCAN of a compound with moments on an open d shell can be several times too narrow.", "The ground state leaves out spin–orbit coupling, which is strong on Ru, and can change or remove the moments, and with them the order and any gap."]}}